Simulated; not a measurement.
{"formula": "CsTl2Bi2Cl9", "space_group": "P-3m1", "property": "orbital make-up of the electronic states", "method": {"name": "r²SCAN+rVV10, with Löwdin's projections of the states", "program": "our DFT code", "known_error": "In our tests on 61 crystals, our DFT code and VASP agreed within 0.05 eV on a centre and 1 point on a share nine times in ten, but another choice of orbitals often changes a share by 10 to 60% of itself, and typically moves a centre by 0.1 eV, or by 0.3 for an early metal's d and 0.7 for a metal's p."}, "notes": ["Our DFT code projects the states on free atoms' orbitals, made orthogonal by Löwdin's method, and our own script averages over energy, so counts and shares are approximate.", "A shell's centre is the mean energy of the middle 80% of its filled states, over all its element's atoms, and its marks are the means around their 10% and 90% points. Its count includes its share of the bonds, so a formally empty shell has one too.", "Energies are from the valence-band top, and states are counted down to −17 eV. A shell may have gaps between its marks, so its centre is a mean and needn't be a level. Weight in a distant band can pull a mark far out, and the centre too.", "The shares of the highest filled and the lowest empty state are means over any states that are degenerate with them. Those within 0.3 eV can differ, since a flatter band nearby can outweigh that state.", "The rest of the states lies in shells that aren't named, such as most elements' outer s, or in no orbital, as between the atoms. Most metals' empty p shells aren't projected on, so their neighbours' counts and shares take in part of that weight.", "The empty d shell of Cs isn't projected on, so the other atoms' shares take in part of that weight.", "These states are calculated without spin–orbit coupling, which would split Bi 6p, Cs 5p and Tl 6p.", "The remaining notes are on the crystal's structure and ground state.", "Without spin–orbit coupling, the gap in r²SCAN+rVV10 of a compound of Pb, Bi or Po can be far wider than the real one, as it is in PbTe and Bi₂Te₃.", "With spin–orbit coupling a gap in r²SCAN+rVV10 is usually too narrow, so it needn't be nearer the real one than the gap without."], "structure": {"cell": {"a": 7.408, "c": 9.318}, "sites": [["Cs", "1a", 0, 0, 0], ["Tl", "2d", "1/3", "2/3", 0.3797], ["Bi", "2d", "1/3", "2/3", 0.8083], ["Cl", "3e", 0.5, 0, 0], ["Cl", "6i", 0.1664, 0.8336, 0.6514]], "relaxed_in": "r²SCAN+rVV10", "starting_structure": "a calculated one, made by putting other elements into a structure from the Materials Project or the Crystallography Open Database and relaxing it with the learned potential PET-OMat"}, "values": {"filled_shells": {"Cs 5p": {"electrons_per_atom": 6.0, "centre_eV": -7.05, "lower_mark_eV": -7.1, "upper_mark_eV": -7.0}, "Tl 6s": {"electrons_per_atom": 2.0, "centre_eV": -3.82, "lower_mark_eV": -4.6, "upper_mark_eV": -1.5}, "Tl 6p": {"electrons_per_atom": 0.6, "centre_eV": null, "lower_mark_eV": null, "upper_mark_eV": -1.7}, "Bi 6s": {"electrons_per_atom": 2.0, "centre_eV": -9.19, "lower_mark_eV": -14.0, "upper_mark_eV": -1.0}, "Bi 6p": {"electrons_per_atom": 1.9, "centre_eV": null, "lower_mark_eV": null, "upper_mark_eV": -2.6}, "Cl 3p": {"electrons_per_atom": 5.5, "centre_eV": -2.13, "lower_mark_eV": -4.0, "upper_mark_eV": -1.2}}, "shares_within_0.3_eV_of_the_valence_band_top_percent": {"Cl 3p": 79, "Bi 6s": 19, "Bi 6p": 1, "the rest": 1}, "shares_within_0.3_eV_of_the_conduction_band_bottom_percent": {"Bi 6p": 65, "Cl 3p": 19, "Tl 6p": 4, "the rest": 12}, "shares_of_the_highest_filled_state_percent": {"Cl 3p": 79, "Bi 6s": 20}, "shares_of_the_lowest_empty_state_percent": {"Bi 6p": 69, "Cl 3p": 17, "Tl 6p": 2, "the rest": 12}}, "ground_state": {"method": "r²SCAN+rVV10", "program": "our DFT code", "energy_above_hull_meV_per_atom": 44, "magnetic_order": "none"}, "notes_on_the_results": {"notes": ["Part of Tl 6p lies far down, among the s bands, which pull its lower mark down to −14.9 eV, and can pull its centre too, which comes out at −4.73 eV, so neither is given as a value.", "Part of Bi 6p lies far down, among the s bands, which pull its lower mark down to −14.6 eV, and can pull its centre too, which comes out at −5.35 eV, so neither is given as a value.", "The highest energy at which Cs 5p holds most of the states is −7.00 eV, and the next band begins 2.25 eV above that.", "The remaining notes are on the crystal's structure and ground state.", "The crystal's relaxation began in space group P321 with 14 atoms in the primitive cell, and ended within 0.03 Å of the higher symmetry of space group P-3m1."]}, "run_times": {"this_property": ["Our DFT code, r²SCAN+rVV10 single point with density of states (14 atoms, 48 k-points, 486-point k-mesh for the density of states): 70 s on 16 vCPUs (Intel Xeon)."]}}